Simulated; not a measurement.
{"material": "amorphous La₀.₈Zr₀.₂O₁.₆ on monolayer MoTe₂", "family": "amorphous insulators on monolayer channels", "design": {"channel": "MoTe2", "host": "La", "guest": "Zr", "share": 0.2, "nitrogen": 0}, "what": "one periodic stack of amorphous La₀.₈Zr₀.₂O₁.₆ and monolayer MoTe₂, with two interfaces", "formula": "La40Mo12Zr10H8O84Te24", "method": "A stack is periodic, with one perfect trigonal prismatic sheet of 12 formula units between the two faces of a film of the insulator. The film was melted and quenched alone by the learned potential PET-MAD, with every mass set to 25 u, and four hydrogens on each face, which extra anions balance (two H₂O in an oxide). Restraints kept it within 21 Å, the anions apart, and each hydrogen on an anion near its face. That potential, with D3's dispersion, laid the sheet on the film and set the stack's height. Then r²SCAN+rVV10 relaxed its atoms for up to about eight steps at Γ, and r²SCAN at one other k-point lined up the sheet and the film's middle by the potentials at their atoms. The insulator's edges are medians over 6 cells of the glass alone, which PET-MAD quenched and r²SCAN relaxed. They are from PBE0 with 1/ε∞ of exact exchange, in one snapshot of PET-MAD's zero-point and 300 K vibrations. The sheet is cut from the 2H crystal, as r²SCAN+rVV10 relaxes that. Its edges are the free sheet's in HSE06, each moved as spin–orbit coupling moves r²SCAN's. The code is our DFT code, but for the crystal, the spin–orbit shifts and the glass's ε∞, which are VASP's.", "check_against_measurements": {"summary": "This method failed its check, against 20 barriers for holes by photoemission on MoS₂ and WS₂ of one or more layers. A change of insulator was 1.31 eV off (root mean square), where 0.5 was allowed and predicting no change gives 1.28. The values were 1.0 eV off, and the worst, one each of TiO₂ and ZnO, 2.5 eV. Three changes of channel on silica were 0.95 eV off, against 0.57. Six conduction edges by internal photoemission were from 0.4 eV too low to 1.4 eV too high. These figures are from before hydrogen was tethered to the anions in the melt. The channel's gap, which the barrier for electrons subtracts, is unchecked, as are the density, the permittivity and the bonds.", "properties": {}}, "caveats": ["The barriers rest on the dipoles of the film's faces, which the potential and the assumed amount of hydrogen set, and the standard errors leave that out. The potential feels no long-range field, and nothing keeps a film unpolarised. So a stack's barriers are for the film's middle, between faces whose own can differ by 2 eV. An insulator that is grown on a sheet may meet it quite differently, and its screening of the sheet's gap isn't included.", "A stack has a gap if r²SCAN gives it over 0.3 eV at its one k-point. The others are averaged in, and the mean is unsound if they are the majority.", "By our own rule, a cell is partly crystallised if its cations' strongest Bragg peak is over half a perfect crystal's. Glassy ones have 0.15 to 0.4 of it, and some lie between.", "The hybrid's gaps of these glasses can miss those of real films by about 2 eV either way. Silica's is 9.9 eV against a measured 8.9 (Afanas'ev and Stesmans, 2000).", "The quick quench leaves defects in some films, such as molecules of water, or silicon with under four anions."], "this_stack": {"electron_barrier_ev": 3.225, "hole_barrier_ev": 0.877, "r2scan_gap_at_one_k_point_ev": 1.199}, "mean_of_all_stacks": {"electron_barrier_ev": 3.114, "hole_barrier_ev": 0.988, "percent_with_a_gap": 100.0}, "partly_crystallised": false, "strongest_bragg_peak_of_the_cations": 0.345, "closest_pair_across_without_hydrogen": {"atoms": "Te–O", "angstrom": 3.09}, "hydrogens_on_no_anion": 0, "oxygens_with_two_or_more_hydrogens": 0, "quench_ps": 14.4, "structure_from_learned_potential": {"lattice_angstrom": [[12.271, 0.0, 0.0], [-6.135, 10.627, 0.0], [0.0, 0.0, 25.755]], "sites_fractional": [["Mo", 0.1678, 0.6594, 0.0686], ["Te", 0.8349, 0.3268, 0.9973], ["Te", 0.832, 0.3215, 0.1385], ["Mo", 0.3273, 0.985, 0.0673], ["Te", 0.9986, 0.6568, 0.0012], ["Te", 0.0, 0.6577, 0.139], ["Mo", 0.1689, 0.1556, 0.0673], ["Te", 0.8328, 0.8214, 0.9985], ["Te", 0.8312, 0.8234, 0.1378], ["Mo", 0.3335, 0.4913, 0.0665], ["Te", 0.0, 0.1578, 0.0009], ["Te", 0.9978, 0.1549, 0.1356], ["Mo", 0.4974, 0.8232, 0.0662], ["Te", 0.1664, 0.4925, 0.9982], ["Te", 0.1669, 0.4919, 0.1366], ["Mo", 0.4993, 0.3299, 0.0672], ["Te", 0.1648, 0.9882, 0.9974], ["Te", 0.1675, 0.9913, 0.139], ["Mo", 0.6654, 0.6554, 0.0678], ["Te", 0.3325, 0.3243, 0.9962], ["Te", 0.3293, 0.3241, 0.1363], ["Mo", 0.8289, 0.9866, 0.0672], ["Te", 0.5008, 0.6569, 0.9964], ["Te", 0.499, 0.6585, 0.1364], ["Mo", 0.6711, 0.1582, 0.0665], ["Te", 0.3303, 0.8218, 0.9968], ["Te", 0.3343, 0.8248, 0.1379], ["Mo", 0.8305, 0.4882, 0.0695], ["Te", 0.4973, 0.1572, 0.9988], ["Te", 0.4996, 0.158, 0.132], ["Mo", 0.0007, 0.8262, 0.0693], ["Te", 0.6671, 0.4903, 0.9976], ["Te", 0.665, 0.4914, 0.1392], ["Mo", 0.9986, 0.3264, 0.0681], ["Te", 0.6657, 0.9907, 0.9971], ["Te", 0.6642, 0.988, 0.136], ["O", 0.1222, 0.7566, 0.6044], ["O", 0.4858, 0.7535, 0.3085], ["La", 0.2637, 0.6959, 0.8252], ["La", 0.6036, 0.3982, 0.6047], ["O", 0.0315, 0.9376, 0.8669], ["O", 0.9844, 0.7717, 0.706], ["O", 0.7694, 0.8806, 0.3122], ["O", 0.8041, 0.1144, 0.3443], ["O", 0.3606, 0.4018, 0.6347], ["La", 0.0189, 0.0611, 0.481], ["O", 0.8236, 0.628, 0.6022], ["O", 0.5465, 0.1868, 0.7675], ["O", 0.2916, 0.9597, 0.2545], ["O", 0.2785, 0.7009, 0.7351], ["La", 0.8554, 0.0424, 0.6115], ["O", 0.1621, 0.0966, 0.2884], ["O", 0.0702, 0.5098, 0.7956], ["La", 0.8328, 0.3065, 0.5385], ["O", 0.6599, 0.2831, 0.2954], ["O", 0.6213, 0.494, 0.687], ["O", 0.0238, 0.4729, 0.2502], ["O", 0.9068, 0.5221, 0.8789], ["O", 0.4834, 0.4712, 0.7895], ["O", 0.468, 0.6125, 0.3992], ["O", 0.3526, 0.9584, 0.5553], ["La", 0.3836, 0.8016, 0.3874], ["O", 0.5757, 0.5394, 0.5553], ["O", 0.0382, 0.1194, 0.7958], ["O", 0.0121, 0.5667, 0.6857], ["La", 0.5932, 0.1918, 0.3877], ["O", 0.9549, 0.4014, 0.3584], ["La", 0.6892, 0.7394, 0.3797], ["La", 0.8944, 0.7155, 0.8798], ["O", 0.0014, 0.8534, 0.5116], ["O", 0.7732, 0.3652, 0.4642], ["O", 0.1035, 0.1275, 0.5742], ["O", 0.2428, 0.5775, 0.3559], ["Zr", 0.6492, 0.9526, 0.3151], ["Zr", 0.7849, 0.5103, 0.4282], ["O", 0.3572, 0.2554, 0.7253], ["O", 0.9559, 0.634, 0.4052], ["La", 0.2567, 0.3234, 0.82], ["O", 0.2489, 0.0604, 0.4866], ["La", 0.1052, 0.4479, 0.7115], ["O", 0.5232, 0.0335, 0.4548], ["La", 0.1087, 0.8295, 0.4402], ["La", 0.1651, 0.3516, 0.5582], ["La", 0.0941, 0.3821, 0.4153], ["O", 0.0284, 0.5162, 0.5594], ["O", 0.4316, 0.8002, 0.614], ["O", 0.7145, 0.6126, 0.4558], ["La", 0.8462, 0.0715, 0.7436], ["O", 0.2547, 0.7681, 0.4627], ["Zr", 0.4001, 0.1168, 0.7188], ["O", 0.3335, 0.5442, 0.859], ["La", 0.1761, 0.1954, 0.6692], ["Zr", 0.4417, 0.4525, 0.7104], ["La", 0.507, 0.8302, 0.7169], ["Zr", 0.9549, 0.579, 0.6141], ["O", 0.0518, 0.2887, 0.6384], ["O", 0.9968, 0.2779, 0.4984], ["O", 0.653, 0.4178, 0.3754], ["La", 0.7238, 0.2818, 0.7079], ["La", 0.1996, 0.8149, 0.6912], ["O", 0.1994, 0.8184, 0.3549], ["Zr", 0.4006, 0.5721, 0.3254], ["La", 0.2613, 0.7217, 0.5488], ["O", 0.7729, 0.4098, 0.7815], ["O", 0.5016, 0.6393, 0.6956], ["O", 0.0726, 0.1961, 0.4027], ["La", 0.0301, 0.93, 0.767], ["La", 0.2607, 0.9972, 0.8569], ["O", 0.3229, 0.564, 0.5424], ["O", 0.9659, 0.0164, 0.6878], ["Zr", 0.6542, 0.4543, 0.3], ["La", 0.9461, 0.6068, 0.7699], ["O", 0.8315, 0.5623, 0.2942], ["La", 0.6204, 0.6945, 0.8219], ["O", 0.721, 0.0912, 0.5602], ["O", 0.4461, 0.3073, 0.2547], ["O", 0.3166, 0.4718, 0.2517], ["O", 0.3574, 0.2197, 0.8514], ["O", 0.7, 0.0627, 0.679], ["La", 0.4926, 0.6501, 0.6034], ["O", 0.1218, 0.9933, 0.3861], ["La", 0.4994, 0.0979, 0.2572], ["O", 0.0622, 0.2888, 0.877], ["La", 0.7673, 0.7245, 0.6892], ["Zr", 0.4369, 0.1015, 0.4995], ["O", 0.7217, 0.8731, 0.8767], ["Zr", 0.2312, 0.9845, 0.321], ["O", 0.5085, 0.997, 0.3362], ["La", 0.2915, 0.2129, 0.4127], ["O", 0.8458, 0.9651, 0.5306], ["O", 0.2676, 0.3502, 0.4722], ["La", 0.1639, 0.9664, 0.5754], ["O", 0.2992, 0.3566, 0.3407], ["O", 0.6654, 0.2288, 0.8762], ["Zr", 0.2567, 0.2795, 0.2744], ["La", 0.0393, 0.6001, 0.3234], ["O", 0.0613, 0.2432, 0.2692], ["O", 0.2461, 0.3883, 0.7363], ["La", 0.4659, 0.535, 0.4806], ["O", 0.8549, 0.9304, 0.4236], ["La", 0.9602, 0.0424, 0.3426], ["O", 0.9058, 0.2869, 0.7433], ["O", 0.497, 0.8076, 0.8071], ["O", 0.8441, 0.7346, 0.7948], ["O", 0.5625, 0.2134, 0.5512], ["O", 0.0966, 0.7615, 0.8246], ["La", 0.8528, 0.2725, 0.2848], ["La", 0.5786, 0.358, 0.8282], ["La", 0.6805, 0.9549, 0.4781], ["O", 0.7966, 0.1082, 0.8295], ["O", 0.7976, 0.39, 0.6188], ["O", 0.6726, 0.0672, 0.2535], ["La", 0.9275, 0.0487, 0.8766], ["O", 0.4777, 0.2395, 0.4455], ["O", 0.5339, 0.2078, 0.6597], ["O", 0.4151, 0.9595, 0.694], ["O", 0.5714, 0.5602, 0.3126], ["La", 0.7816, 0.7425, 0.5363], ["La", 0.5931, 0.9751, 0.8629], ["O", 0.246, 0.9871, 0.7658], ["O", 0.3773, 0.9071, 0.8682], ["O", 0.3876, 0.133, 0.345], ["O", 0.7121, 0.8458, 0.7454], ["La", 0.5338, 0.0363, 0.613], ["O", 0.7248, 0.8094, 0.6184], ["O", 0.5914, 0.7556, 0.506], ["O", 0.2384, 0.0359, 0.6591], ["O", 0.6837, 0.5688, 0.87], ["La", 0.8945, 0.3336, 0.8341], ["O", 0.6082, 0.879, 0.3945], ["H", 0.0309, 0.2005, 0.2361], ["H", 0.0952, 0.4603, 0.2471], ["H", 0.4628, 0.3387, 0.2194], ["H", 0.3309, 0.5161, 0.2193], ["H", 0.3411, 0.5435, 0.8962], ["H", 0.0951, 0.3451, 0.9062], ["H", 0.6615, 0.2361, 0.9133], ["H", 0.8288, 0.4755, 0.8979]]}, "structure_after_r2scan": {"lattice_angstrom": [[12.271, 0.0, 0.0], [-6.135, 10.627, 0.0], [0.0, 0.0, 25.755]], "sites_fractional": [["Mo", 0.1467, 0.6215, 0.0702], ["Te", 0.8012, 0.2901, 0.9971], ["Te", 0.7977, 0.2878, 0.1421], ["Mo", 0.2794, 0.9351, 0.0694], ["Te", 0.9659, 0.6247, 0.0081], ["Te", 0.9653, 0.6234, 0.1345], ["Mo", 0.1481, 0.1196, 0.0686], ["Te", 0.7978, 0.788, 0.9956], ["Te", 0.7938, 0.7859, 0.142], ["Mo", 0.2826, 0.4389, 0.0665], ["Te", 0.9642, 0.12, 0.0071], ["Te", 0.9628, 0.1162, 0.1326], ["Mo", 0.4621, 0.8044, 0.0668], ["Te", 0.1284, 0.4553, 0.9964], ["Te", 0.1338, 0.4537, 0.141], ["Mo", 0.4645, 0.3046, 0.0676], ["Te", 0.1319, 0.9531, 0.9965], ["Te", 0.1324, 0.9549, 0.1436], ["Mo", 0.6459, 0.6202, 0.067], ["Te", 0.2973, 0.2868, 0.9941], ["Te", 0.2955, 0.2885, 0.1397], ["Mo", 0.7791, 0.9363, 0.0682], ["Te", 0.4643, 0.6221, 0.0027], ["Te", 0.4644, 0.6235, 0.1293], ["Mo", 0.6474, 0.1215, 0.0688], ["Te", 0.2929, 0.7847, 0.995], ["Te", 0.299, 0.7877, 0.1431], ["Mo", 0.7832, 0.4405, 0.0695], ["Te", 0.4628, 0.1191, 0.0043], ["Te", 0.4629, 0.1211, 0.1292], ["Mo", 0.9643, 0.8061, 0.0703], ["Te", 0.632, 0.4527, 0.9945], ["Te", 0.6316, 0.4567, 0.1406], ["Mo", 0.9647, 0.3022, 0.07], ["Te", 0.6308, 0.9566, 0.9958], ["Te", 0.6282, 0.9519, 0.1413], ["O", 0.1296, 0.7608, 0.6033], ["O", 0.4911, 0.7638, 0.3059], ["La", 0.2743, 0.6987, 0.8273], ["La", 0.6018, 0.4049, 0.6059], ["O", 0.0563, 0.9558, 0.869], ["O", 0.9991, 0.7811, 0.7056], ["O", 0.7726, 0.8868, 0.3098], ["O", 0.8089, 0.1213, 0.3419], ["O", 0.3979, 0.4042, 0.6376], ["La", 0.0275, 0.0732, 0.4814], ["O", 0.8353, 0.639, 0.6013], ["O", 0.5592, 0.1983, 0.7685], ["O", 0.2987, 0.9783, 0.2502], ["O", 0.286, 0.7045, 0.7361], ["La", 0.8636, 0.0478, 0.6099], ["O", 0.1629, 0.1054, 0.2862], ["O", 0.0798, 0.5169, 0.7983], ["La", 0.8266, 0.3101, 0.536], ["O", 0.6716, 0.2984, 0.2933], ["O", 0.6427, 0.5012, 0.6918], ["O", 0.0293, 0.4877, 0.2469], ["O", 0.9132, 0.5237, 0.8846], ["O", 0.5009, 0.4857, 0.7933], ["O", 0.4674, 0.6254, 0.3986], ["O", 0.3593, 0.9681, 0.5559], ["La", 0.3895, 0.8116, 0.3862], ["O", 0.5832, 0.5505, 0.5537], ["O", 0.0557, 0.1328, 0.7929], ["O", 0.0157, 0.5697, 0.6852], ["La", 0.6016, 0.2026, 0.3876], ["O", 0.962, 0.4081, 0.3566], ["La", 0.6913, 0.7481, 0.3797], ["La", 0.9231, 0.7294, 0.8813], ["O", 0.0102, 0.8618, 0.5117], ["O", 0.7722, 0.3682, 0.4594], ["O", 0.1072, 0.1379, 0.5743], ["O", 0.2453, 0.5894, 0.3527], ["Zr", 0.6545, 0.9604, 0.3128], ["Zr", 0.7893, 0.5193, 0.4263], ["O", 0.3661, 0.2627, 0.7316], ["O", 0.9632, 0.642, 0.4058], ["La", 0.2686, 0.3268, 0.8175], ["O", 0.2547, 0.07, 0.487], ["La", 0.1181, 0.4593, 0.7137], ["O", 0.5328, 0.0458, 0.4549], ["La", 0.1155, 0.8415, 0.439], ["La", 0.1564, 0.3666, 0.5565], ["La", 0.102, 0.3889, 0.4134], ["O", 0.0359, 0.5151, 0.5596], ["O", 0.4317, 0.8049, 0.6162], ["O", 0.7187, 0.6216, 0.4536], ["La", 0.8592, 0.0838, 0.7415], ["O", 0.2641, 0.782, 0.4612], ["Zr", 0.4115, 0.1251, 0.7202], ["O", 0.3061, 0.5272, 0.8655], ["La", 0.1947, 0.2132, 0.6681], ["Zr", 0.4625, 0.4637, 0.7131], ["La", 0.518, 0.8346, 0.7184], ["Zr", 0.962, 0.5826, 0.6129], ["O", 0.0763, 0.3112, 0.6412], ["O", 0.9921, 0.278, 0.497], ["O", 0.6561, 0.4269, 0.3744], ["La", 0.7374, 0.3005, 0.7073], ["La", 0.2154, 0.8212, 0.689], ["O", 0.2057, 0.8299, 0.3518], ["Zr", 0.4045, 0.583, 0.3245], ["La", 0.2713, 0.7331, 0.5479], ["O", 0.7864, 0.4232, 0.7839], ["O", 0.5208, 0.6479, 0.6949], ["O", 0.0754, 0.2007, 0.4016], ["La", 0.0488, 0.9453, 0.7628], ["La", 0.2767, 0.0043, 0.8575], ["O", 0.329, 0.5719, 0.5442], ["O", 0.9782, 0.0259, 0.6859], ["Zr", 0.6603, 0.4661, 0.2997], ["La", 0.96, 0.6182, 0.7702], ["O", 0.8369, 0.5781, 0.2953], ["La", 0.6508, 0.7106, 0.8217], ["O", 0.7257, 0.098, 0.5593], ["O", 0.4511, 0.3192, 0.2544], ["O", 0.3239, 0.4803, 0.2504], ["O", 0.3706, 0.2286, 0.8541], ["O", 0.7105, 0.07, 0.6776], ["La", 0.5045, 0.6633, 0.603], ["O", 0.1325, 0.0054, 0.3842], ["La", 0.5077, 0.1131, 0.2576], ["O", 0.0703, 0.2937, 0.8785], ["La", 0.782, 0.734, 0.6869], ["Zr", 0.4427, 0.1103, 0.4995], ["O", 0.7375, 0.8868, 0.8803], ["Zr", 0.2371, 0.9964, 0.3183], ["O", 0.5168, 0.0096, 0.3339], ["La", 0.2967, 0.2214, 0.4122], ["O", 0.851, 0.9704, 0.5287], ["O", 0.267, 0.3614, 0.4707], ["La", 0.1693, 0.9741, 0.576], ["O", 0.2979, 0.3665, 0.3413], ["O", 0.6648, 0.2276, 0.8775], ["Zr", 0.2602, 0.2894, 0.2747], ["La", 0.0484, 0.6106, 0.3248], ["O", 0.0679, 0.2561, 0.2638], ["O", 0.2681, 0.4067, 0.7347], ["La", 0.4673, 0.5439, 0.4804], ["O", 0.863, 0.934, 0.4213], ["La", 0.9636, 0.0456, 0.3428], ["O", 0.9139, 0.2971, 0.7437], ["O", 0.5081, 0.807, 0.8091], ["O", 0.8661, 0.7524, 0.7972], ["O", 0.5682, 0.2245, 0.5508], ["O", 0.1103, 0.765, 0.8305], ["La", 0.8614, 0.2819, 0.284], ["La", 0.5908, 0.365, 0.8288], ["La", 0.6877, 0.9653, 0.4771], ["O", 0.8104, 0.1169, 0.8288], ["O", 0.8024, 0.3968, 0.6169], ["O", 0.679, 0.0751, 0.2498], ["La", 0.9469, 0.0631, 0.8738], ["O", 0.482, 0.2464, 0.4445], ["O", 0.542, 0.2157, 0.661], ["O", 0.4294, 0.9684, 0.6967], ["O", 0.5733, 0.5686, 0.313], ["La", 0.7894, 0.7492, 0.5342], ["La", 0.6057, 0.9808, 0.8616], ["O", 0.2601, 0.9904, 0.7673], ["O", 0.3899, 0.9079, 0.8741], ["O", 0.3934, 0.1444, 0.3417], ["O", 0.7284, 0.8569, 0.7462], ["La", 0.5429, 0.0454, 0.614], ["O", 0.7351, 0.8188, 0.6172], ["O", 0.5921, 0.7659, 0.5056], ["O", 0.2488, 0.0451, 0.661], ["O", 0.7101, 0.5854, 0.8738], ["La", 0.903, 0.3414, 0.8352], ["O", 0.6158, 0.8911, 0.3922], ["H", 0.0295, 0.1893, 0.2379], ["H", 0.1016, 0.4757, 0.247], ["H", 0.4709, 0.3593, 0.2207], ["H", 0.3417, 0.5262, 0.2183], ["H", 0.367, 0.5512, 0.8933], ["H", 0.1301, 0.3722, 0.8949], ["H", 0.6455, 0.2298, 0.9136], ["H", 0.8264, 0.4885, 0.8957]]}, "definitions": "The barrier for holes is the channel's valence edge less the insulator's, and that for electrons is the insulator's conduction edge less the channel's. By our own rule, the glass's valence edge passes over one filled level for every 20 anions, which in oxides usually puts it 0.2 to 0.7 eV under the highest, and with nitrogen can put it further. Its conduction edge passes over up to as many empty levels that are spread over fewer than ten atoms.", "run_times": ["r²SCAN and HSE06 on the channel in our DFT code, 2 runs (3 to 12 atoms): 17 to 235 s each on 16 vCPUs (AMD EPYC, Intel Xeon).", "melt, quench and vibrations of the glass with PET-MAD, 6 runs (91 atoms): 1,679 to 1,784 s each on 4 vCPUs (AMD EPYC).", "r²SCAN relaxation of the glass in our DFT code, 6 runs (91 atoms): 136 to 759 s each on 16 vCPUs (AMD EPYC, Intel Xeon).", "levels of the glass in our DFT code, once with HSE06 and twice with dielectric-dependent PBE0, 6 runs (91 atoms): 269 to 463 s each on 16 vCPUs (AMD EPYC, Intel Xeon).", "melt and quench of the film with PET-MAD, 16 runs (142 atoms): 1,518 to 3,290 s each on 4 vCPUs (AMD EPYC).", "relaxation of the sheet on the film with PET-MAD and D3, 16 runs (178 atoms): 499 to 739 s each on 4 vCPUs (AMD EPYC).", "r²SCAN+rVV10 relaxation of the stack in our DFT code, 16 runs (178 atoms): 115 to 653 s each on 16 vCPUs (AMD EPYC, Intel Xeon)."]}